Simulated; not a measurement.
{"formula": "BaGa2O3S", "space_group": "Imm2", "property": "Seebeck coefficient against doping and temperature", "of": {"carriers": "electrons"}, "method": {"name": "Boltzmann equation at a constant relaxation time, on r²SCAN's bands with spin–orbit coupling", "program": "The DFT code and BoltzTraP2 26.3.1", "known_error": "In our only tests with gaps over 1 eV in r²SCAN, on three oxides and TiCoSb, whose gaps reach 2.2 eV, it fell short of all 14 measured coefficients, typically by a third."}, "notes": ["BoltzTraP2 interpolated the bands from 119 k-points that symmetry leaves distinct, and misses further points near the edges by about 1 meV.", "Each mass is that of one parabolic band with as many electrons and the same conductivity or Seebeck coefficient.", "The values without an axis are for grains of all orientations side by side.", "While one sign of carrier conducts, the coefficient depends on how the relaxation time changes with energy, and not on its length. The second set of values has scattering in proportion to the density of states, which in doped crystals missed measurements by more, nearly always falling short, and sometimes had the wrong sign.", "The highest power factor is sought among the dopings of 10¹⁷ to 10²¹ per cm³ that give the coefficient the carriers' own sign, and leave the Fermi level within 0.5 eV of the gap.", "Doping only moves the Fermi level in the static crystal's bands, which is crude at 10²¹ per cm³. Phonon drag and polarons are left out, and whether the crystal can be so doped or so heated isn't calculated.", "The remaining notes are on the crystal's structure and ground state.", "The gap in r²SCAN is typically 20 to 30% too narrow, by our tests."], "caution": "Some of these results are doubtful; see the notes after them.", "values": {"net_doping_per_cm3": [1e+18, 1e+19, 1e+20, 1e+21], "seebeck_coefficient_microvolt_per_K": {"300 K": [-363, -177, -52, null], "600 K": [-454, -260, -98, null], "900 K": [-508, -312, -137, null]}, "seebeck_coefficient_with_scattering_by_density_of_states_microvolt_per_K": {"300 K": [-312, -134, -28, null], "600 K": [-402, -210, -60, null], "900 K": [-453, -258, -89, null]}, "seebeck_coefficient_by_axis_microvolt_per_K": {"a": {"300 K": [-362, -176, -51, null], "600 K": [-453, -259, -97, null], "900 K": [-507, -311, -136, null]}, "b": {"300 K": [-364, -178, -53, null], "600 K": [-455, -262, -100, null], "900 K": [-511, -315, -139, null]}, "c": {"300 K": [-362, -176, -51, null], "600 K": [-453, -259, -97, null], "900 K": [-507, -311, -135, null]}}, "conductivity_over_relaxation_time_1e18_per_ohm_m_s": {"300 K": [0.076, 0.75, 6.7, null], "600 K": [0.072, 0.71, 6.6, null], "900 K": [0.068, 0.68, 6.3, null]}, "conductivity_over_relaxation_time_by_axis_1e18_per_ohm_m_s": {"a": {"300 K": [0.071, 0.7, 6.2, null], "600 K": [0.067, 0.66, 6.0, null], "900 K": [0.063, 0.63, 5.8, null]}, "b": {"300 K": [0.078, 0.77, 7.1, null], "600 K": [0.075, 0.74, 6.9, null], "900 K": [0.071, 0.71, 6.7, null]}, "c": {"300 K": [0.079, 0.77, 6.9, null], "600 K": [0.074, 0.74, 6.7, null], "900 K": [0.07, 0.7, 6.5, null]}}, "fermi_level_above_the_conduction_band_bottom_eV": {"300 K": [-0.04, 0.03, 0.2, null], "600 K": [-0.14, -0.01, 0.19, null], "900 K": [-0.27, -0.08, 0.17, null]}, "conductivity_mass_in_electron_masses": {"300 K": [0.37, 0.38, 0.42, null], "600 K": [0.39, 0.4, 0.43, null], "900 K": [0.41, 0.42, 0.45, null]}, "seebeck_mass_in_electron_masses": {"300 K": [0.36, 0.36, 0.38, null], "600 K": [0.37, 0.37, 0.38, null], "900 K": [0.37, 0.38, 0.39, null]}, "highest_power_factor_over_relaxation_time_1e10_W_per_m_K2_s": {"300 K": 2.4, "600 K": 6.7, "900 K": 12}, "doping_at_that_power_factor_per_cm3": {"300 K": 2e+19, "600 K": 5e+19, "900 K": 1e+20}, "seebeck_coefficient_at_that_power_factor_microvolt_per_K": {"300 K": -132, "600 K": -137, "900 K": -139}, "gap_of_these_bands_eV": 3.59}, "structure": {"cell": {"a": 8.957, "b": 9.911, "c": 5.509}, "sites": [["Ba", "2a", 0, 0, 0], ["Ba", "2b", 0, 0.5, 0.3278], ["Ga", "8e", 0.1951, 0.1879, 0.4879], ["O", "4d", 0, 0.2017, 0.3883], ["O", "8e", 0.2176, 0.1717, 0.8188], ["S", "4c", 0.304, 0, 0.3303]], "relaxed_in": "r²SCAN", "starting_structure": "a calculated one, made by putting other elements into a structure from the Materials Project or the Crystallography Open Database and relaxing it with the learned potential PET-OMat"}, "ground_state": {"method": "r²SCAN", "program": "dft", "energy_above_hull_meV_per_atom": 14, "magnetic_order": "none"}, "notes_on_the_results": {"notes": ["The bands have a gap of 3.59 eV, against a gap of 3.60 eV without spin–orbit coupling.", "Within 0.3 eV of their bottom, the conduction bands have minima at Γ (one valley).", "A null Seebeck coefficient at one doping is where the Fermi level would lie over 0.5 eV beyond the gap, which wasn't calculated."]}, "run_times": {"this_property": ["r²SCAN+SOC single point with band energies, 3 runs (14 atoms, 45 k-points): from 14 s (bands at 38 k-points) to 62 s (bands at 94 k-points) on 16 vCPUs, summing to 96 s.", "BoltzTraP2, band interpolation and Boltzmann transport (14 atoms, 20 bands, 119 irreducible k-points): 6 s on 4 vCPUs (AMD EPYC).", "BoltzTraP2, band interpolation and search for valleys (14 atoms, 20 bands, 119 irreducible k-points): 4 s on 4 vCPUs (AMD EPYC).", "Together these used 26 vCPU-minutes."]}}